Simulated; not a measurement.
{"series": "HfO2 with n N on anion sites and n H on anion sites, in a cell of 32 formula units, stress-free", "what_changes": "the number n", "about": "These values are gathered from the members' own records, and the series may have further members that aren't given here. A pair of members is compared in the methods that have both. The methods disagree on it if two put it in opposite orders, each by more than any stated margin, and it's otherwise too close to tell if one is within that margin. Signs are counted likewise. A percentage is null where the mean size is within the margin. Agreement between methods doesn't show that they're right.", "quantities": [{"quantity": "the monoclinic (P2₁/c) phase's energy over the polar phase's, in meV per formula unit", "methods_and_checks": ["DFT, from structures that the learned potential PET-MAD proposed. Each semilocal functional has its own relaxations, and any other method is a single point on those of r²SCAN+rVV10. The nearest checks against measurements follow, for r²SCAN+rVV10. The tetragonal phase's energy over the monoclinic's at 0 K, against the heats of that change in hot HfO2 and ZrO2: 28% too high on 2 values (mark 30%); the change is 98% off. This missed our marks. Whether the dopants with which one lab found a high remanent polarisation (Y, La, Sr, Ba, Nd, Sm and Er) favour polar over monoclinic HfO2, at 6.25%, more than those with a low one (Al, Ga, In, Mg, Co and Ni): 42 of 42 pairs go the right way. This met our marks. The order within either group wasn't tested. Which way HfO2's phases move with more Y, Sr, Ba, Mg or Ce, against experiment: 5 of 6 go the right way. This met our marks. The wrong one is Mg's."], "members": [{"member": "n = 0 (Hf32O64)", "r²SCAN+rVV10": -44.2, "r²SCAN": -61.7, "PBEsol": -60.8, "LDA": -49.6, "HSE06": -69.3, "RPA@r²SCAN": -45.1}, {"member": "n = 1 (Hf32O62NH)", "r²SCAN+rVV10": -51.9, "r²SCAN": -69.4, "PBEsol": -67.6, "LDA": -56.9, "HSE06": -77.5}, {"member": "n = 2 (Hf32O60N2H2)", "r²SCAN+rVV10": -61.3, "r²SCAN": -78.3, "PBEsol": -75.7, "LDA": -65.6, "HSE06": -86.7}], "agreement": {"margin": 2.0, "all methods": {"on_each_member's_sign": {"agree": 3, "disagree": 0}, "on_each_pair's_order": {"agree": 3, "disagree": 0}}, "r²SCAN against r²SCAN+rVV10": {"on_each_member's_sign": {"agree": 3, "disagree": 0}, "on_each_pair's_order": {"agree": 3, "disagree": 0}, "mean_difference": -17.3, "mean_absolute_difference_as_percent_of_the_mean_size": 33.0, "mean_absolute_difference_in_changes_between_members_as_percent_of_their_mean_size": 2.9}, "PBEsol against r²SCAN+rVV10": {"on_each_member's_sign": {"agree": 3, "disagree": 0}, "on_each_pair's_order": {"agree": 3, "disagree": 0}, "mean_difference": -15.6, "mean_absolute_difference_as_percent_of_the_mean_size": 29.7, "mean_absolute_difference_in_changes_between_members_as_percent_of_their_mean_size": 12.9}, "LDA against r²SCAN+rVV10": {"on_each_member's_sign": {"agree": 3, "disagree": 0}, "on_each_pair's_order": {"agree": 3, "disagree": 0}, "mean_difference": -4.9, "mean_absolute_difference_as_percent_of_the_mean_size": 9.3, "mean_absolute_difference_in_changes_between_members_as_percent_of_their_mean_size": 6.4}, "HSE06 against r²SCAN+rVV10": {"on_each_member's_sign": {"agree": 3, "disagree": 0}, "on_each_pair's_order": {"agree": 3, "disagree": 0}, "mean_difference": -25.4, "mean_absolute_difference_as_percent_of_the_mean_size": 48.3, "mean_absolute_difference_in_changes_between_members_as_percent_of_their_mean_size": 2.9}}}, {"quantity": "the tetragonal (P4₂/nmc) phase's energy over the polar phase's, in meV per formula unit", "methods_and_checks": ["DFT, from structures that the learned potential PET-MAD proposed. Each semilocal functional has its own relaxations, and any other method is a single point on those of r²SCAN+rVV10. The nearest checks against measurements follow, for r²SCAN+rVV10. The tetragonal phase's energy over the monoclinic's at 0 K, against the heats of that change in hot HfO2 and ZrO2: 28% too high on 2 values (mark 30%); the change is 98% off. This missed our marks. Whether the dopants with which one lab found a high remanent polarisation (Y, La, Sr, Ba, Nd, Sm and Er) favour polar over monoclinic HfO2, at 6.25%, more than those with a low one (Al, Ga, In, Mg, Co and Ni): 42 of 42 pairs go the right way. This met our marks. The order within either group wasn't tested. Which way HfO2's phases move with more Y, Sr, Ba, Mg or Ce, against experiment: 5 of 6 go the right way. This met our marks. The wrong one is Mg's."], "members": [{"member": "n = 0 (Hf32O64)", "r²SCAN+rVV10": 81.3, "r²SCAN": 82.7, "PBEsol": 75.3, "LDA": 68.3, "HSE06": 77.2, "RPA@r²SCAN": 74.4}, {"member": "n = 1 (Hf32O62NH)", "r²SCAN+rVV10": 78.2, "r²SCAN": 80.3, "PBEsol": 72.5, "LDA": 65.0, "HSE06": 74.7}, {"member": "n = 2 (Hf32O60N2H2)", "note": "Its own record lists a doubt. Of the Hf and Zr that could have eight bonds in the tetragonal cell, fewer keep them in r²SCAN (56%) than in r²SCAN+rVV10 (100%). So that cell has distorted there, and part of the difference between the functionals is one of structure.", "r²SCAN+rVV10": 70.8, "PBEsol": 67.1, "LDA": 59.5}]}, {"quantity": "the polar phase's gap, in eV", "methods_and_checks": ["DFT, from structures that the learned potential PET-MAD proposed. Each semilocal functional has its own relaxations, and any other method is a single point on those of r²SCAN+rVV10. The gap counts a defect's level. The nearest checks against measurements follow. The HSE06 gap, against a film of Hf0.5Zr0.5O2: 6% too high on 1 value (mark 10%). This met our marks."], "members": [{"member": "n = 0 (Hf32O64)", "r²SCAN+rVV10": 4.98, "r²SCAN": 4.98, "PBEsol": 4.38, "LDA": 4.37, "HSE06": 6.14, "G₀W₀@r²SCAN": 6.47}, {"member": "n = 1 (Hf32O62NH)", "r²SCAN+rVV10": 4.43, "r²SCAN": 4.46, "PBEsol": 3.92, "LDA": 3.87, "HSE06": 5.44}, {"member": "n = 2 (Hf32O60N2H2)", "r²SCAN+rVV10": 4.47, "r²SCAN": 4.51, "PBEsol": 3.97, "LDA": 3.91, "HSE06": 5.49}], "agreement": {"margin": 0.03, "all methods": {"on_each_member's_sign": {"agree": 3, "disagree": 0}, "on_each_pair's_order": {"agree": 3, "disagree": 0}}, "r²SCAN against r²SCAN+rVV10": {"on_each_member's_sign": {"agree": 3, "disagree": 0}, "on_each_pair's_order": {"agree": 3, "disagree": 0}, "mean_difference": 0.0233, "mean_absolute_difference_as_percent_of_the_mean_size": 0.5, "mean_absolute_difference_in_changes_between_members_as_percent_of_their_mean_size": 7.3}, "PBEsol against r²SCAN+rVV10": {"on_each_member's_sign": {"agree": 3, "disagree": 0}, "on_each_pair's_order": {"agree": 3, "disagree": 0}, "mean_difference": -0.537, "mean_absolute_difference_as_percent_of_the_mean_size": 11.6, "mean_absolute_difference_in_changes_between_members_as_percent_of_their_mean_size": 18.2}, "LDA against r²SCAN+rVV10": {"on_each_member's_sign": {"agree": 3, "disagree": 0}, "on_each_pair's_order": {"agree": 3, "disagree": 0}, "mean_difference": -0.577, "mean_absolute_difference_as_percent_of_the_mean_size": 12.5, "mean_absolute_difference_in_changes_between_members_as_percent_of_their_mean_size": 9.1}, "HSE06 against r²SCAN+rVV10": {"on_each_member's_sign": {"agree": 3, "disagree": 0}, "on_each_pair's_order": {"agree": 3, "disagree": 0}, "mean_difference": 1.06, "mean_absolute_difference_as_percent_of_the_mean_size": 23.0, "mean_absolute_difference_in_changes_between_members_as_percent_of_their_mean_size": 27.3}}}, {"quantity": "the barrier to uniform reversal by the tetragonal structure, in meV per formula unit", "methods_and_checks": ["DFT, from structures that the learned potential PET-MAD proposed. Each semilocal functional has its own relaxations, and any other method is a single point on those of r²SCAN+rVV10. A barrier is its top over the starting state, so it leaves out the larger climb from any lower structure on the way. Barriers have no measured values. The nearest checks against measurements follow, for r²SCAN+rVV10. The steepest slope of a uniform reversal's energy against its polarisation, on the route where it's least, against the coercive fields along c of (111) HfO2 films with Ce, Y or Zr: 7.7 times as large on 5 values (mark 50%). This missed our marks. Films switch by nuclei and moving walls."], "members": [{"member": "n = 0 (Hf32O64)", "r²SCAN+rVV10": 85.6, "r²SCAN": 84.6, "PBEsol": 79.8, "LDA": 78.9, "HSE06": 80.2, "RPA@r²SCAN": 83.9}, {"member": "n = 1 (Hf32O62NH)", "r²SCAN+rVV10": 81.3, "r²SCAN": 81.3, "PBEsol": 76.1, "LDA": 74.2, "HSE06": 76.7}, {"member": "n = 2 (Hf32O60N2H2)", "r²SCAN+rVV10": 78.8, "r²SCAN": 79.6, "PBEsol": 73.8, "LDA": 70.6, "HSE06": 74.8}], "agreement": {"margin": 2.0, "all methods": {"on_each_member's_sign": {"agree": 3, "disagree": 0}, "on_each_pair's_order": {"agree": 2, "disagree": 0, "too_close_to_tell": 1}}, "r²SCAN against r²SCAN+rVV10": {"on_each_member's_sign": {"agree": 3, "disagree": 0}, "on_each_pair's_order": {"agree": 2, "disagree": 0, "too_close_to_tell": 1}, "mean_difference": -0.0667, "mean_absolute_difference_as_percent_of_the_mean_size": 0.7, "mean_absolute_difference_in_changes_between_members_as_percent_of_their_mean_size": 26.5}, "PBEsol against r²SCAN+rVV10": {"on_each_member's_sign": {"agree": 3, "disagree": 0}, "on_each_pair's_order": {"agree": 3, "disagree": 0}, "mean_difference": -5.33, "mean_absolute_difference_as_percent_of_the_mean_size": 6.5, "mean_absolute_difference_in_changes_between_members_as_percent_of_their_mean_size": 11.8}, "LDA against r²SCAN+rVV10": {"on_each_member's_sign": {"agree": 3, "disagree": 0}, "on_each_pair's_order": {"agree": 3, "disagree": 0}, "mean_difference": -7.33, "mean_absolute_difference_as_percent_of_the_mean_size": 9.0, "mean_absolute_difference_in_changes_between_members_as_percent_of_their_mean_size": 22.1}, "HSE06 against r²SCAN+rVV10": {"on_each_member's_sign": {"agree": 3, "disagree": 0}, "on_each_pair's_order": {"agree": 2, "disagree": 0, "too_close_to_tell": 1}, "mean_difference": -4.67, "mean_absolute_difference_as_percent_of_the_mean_size": 5.7, "mean_absolute_difference_in_changes_between_members_as_percent_of_their_mean_size": 20.6}}}, {"quantity": "the barrier to uniform reversal across the cation planes, in meV per formula unit", "methods_and_checks": ["DFT, from structures that the learned potential PET-MAD proposed. Each semilocal functional has its own relaxations, and any other method is a single point on those of r²SCAN+rVV10. A barrier is its top over the starting state, so it leaves out the larger climb from any lower structure on the way. Barriers have no measured values. The nearest checks against measurements follow, for r²SCAN+rVV10. The steepest slope of a uniform reversal's energy against its polarisation, on the route where it's least, against the coercive fields along c of (111) HfO2 films with Ce, Y or Zr: 7.7 times as large on 5 values (mark 50%). This missed our marks. Films switch by nuclei and moving walls."], "members": [{"member": "n = 0 (Hf32O64)", "r²SCAN+rVV10": 167.7, "r²SCAN": 182.0, "PBEsol": 170.5, "LDA": 166.2, "HSE06": 200.1, "RPA@r²SCAN": 180.2}, {"member": "n = 1 (Hf32O62NH)", "r²SCAN+rVV10": 161.3, "r²SCAN": 174.2, "PBEsol": 160.0, "LDA": 156.3, "HSE06": 189.7}, {"member": "n = 2 (Hf32O60N2H2)", "r²SCAN+rVV10": 161.8, "r²SCAN": 172.7, "PBEsol": 161.0, "LDA": 159.7, "HSE06": 188.0}], "agreement": {"margin": 2.0, "all methods": {"on_each_member's_sign": {"agree": 3, "disagree": 0}, "on_each_pair's_order": {"agree": 2, "disagree": 0, "too_close_to_tell": 1}}, "r²SCAN against r²SCAN+rVV10": {"on_each_member's_sign": {"agree": 3, "disagree": 0}, "on_each_pair's_order": {"agree": 2, "disagree": 0, "too_close_to_tell": 1}, "mean_difference": 12.7, "mean_absolute_difference_as_percent_of_the_mean_size": 7.8, "mean_absolute_difference_in_changes_between_members_as_percent_of_their_mean_size": 53.1}, "PBEsol against r²SCAN+rVV10": {"on_each_member's_sign": {"agree": 3, "disagree": 0}, "on_each_pair's_order": {"agree": 2, "disagree": 0, "too_close_to_tell": 1}, "mean_difference": 0.233, "mean_absolute_difference_as_percent_of_the_mean_size": 1.0, "mean_absolute_difference_in_changes_between_members_as_percent_of_their_mean_size": 64.1}, "LDA against r²SCAN+rVV10": {"on_each_member's_sign": {"agree": 3, "disagree": 0}, "on_each_pair's_order": {"agree": 2, "disagree": 0, "too_close_to_tell": 1}, "mean_difference": -2.87, "mean_absolute_difference_as_percent_of_the_mean_size": 1.8, "mean_absolute_difference_in_changes_between_members_as_percent_of_their_mean_size": 54.7}, "HSE06 against r²SCAN+rVV10": {"on_each_member's_sign": {"agree": 3, "disagree": 0}, "on_each_pair's_order": {"agree": 2, "disagree": 0, "too_close_to_tell": 1}, "mean_difference": 29.0, "mean_absolute_difference_as_percent_of_the_mean_size": 17.7, "mean_absolute_difference_in_changes_between_members_as_percent_of_their_mean_size": 96.9}}}, {"quantity": "the barrier on the lowest free path found, in meV per formula unit", "methods_and_checks": ["DFT, from structures that the learned potential PET-MAD proposed. Each semilocal functional has its own relaxations, and any other method is a single point on those of r²SCAN+rVV10. A barrier is its top over the starting state, so it leaves out the larger climb from any lower structure on the way. On a free path the rows of atoms needn't reverse in step, so its barrier depends on the cell's size. The main method is r²SCAN+rVV10. The other methods have only the saddle that is highest in the main one. Barriers have no measured values. The nearest checks against measurements follow, for r²SCAN+rVV10. The steepest slope of a uniform reversal's energy against its polarisation, on the route where it's least, against the coercive fields along c of (111) HfO2 films with Ce, Y or Zr: 7.7 times as large on 5 values (mark 50%). This missed our marks. Films switch by nuclei and moving walls."], "members": [{"member": "n = 0 (Hf32O64)", "r²SCAN+rVV10": 60.9, "r²SCAN": 65.4, "PBEsol": 60.0, "LDA": 59.7}, {"member": "n = 1 (Hf32O62NH)", "r²SCAN+rVV10": 55.4, "r²SCAN": 59.3, "PBEsol": 54.2, "LDA": 54.2, "HSE06": 64.4}, {"member": "n = 2 (Hf32O60N2H2)", "r²SCAN+rVV10": 60.2, "r²SCAN": 63.2, "PBEsol": 58.1, "LDA": 58.6, "HSE06": 67.7}]}, {"quantity": "the polarisation that reverses by the tetragonal structure, in μC/cm²", "methods_and_checks": ["DFT, from structures that the learned potential PET-MAD proposed. Each semilocal functional has its own relaxations, and any other method is a single point on those of r²SCAN+rVV10. The nearest checks against measurements follow, for r²SCAN+rVV10. The polarisation by the tetragonal route, against spontaneous ones inferred from Y-doped HfO2 films: 12% off on 3 values (mark 20%). This met our marks. That polarisation, against √3 times the remanent one of (111) HfO2 films with Ce, Y or Zr: 2.1 times as large on 5 values (mark 20%); the changes are 46% off; 2 of 2 go the right way. This missed our marks. A remanent value counts only the part of a film that is polar and switches."], "members": [{"member": "n = 0 (Hf32O64)", "r²SCAN+rVV10": 53.9, "r²SCAN": 52.2, "PBEsol": 54.4, "LDA": 56.9}, {"member": "n = 1 (Hf32O62NH)", "r²SCAN+rVV10": 52.8, "r²SCAN": 51.0, "PBEsol": 53.1, "LDA": 55.4}, {"member": "n = 2 (Hf32O60N2H2)", "r²SCAN+rVV10": 50.7, "r²SCAN": 49.0, "PBEsol": 51.0, "LDA": 53.2}], "agreement": {"margin": 0.3, "all methods": {"on_each_member's_sign": {"agree": 3, "disagree": 0}, "on_each_pair's_order": {"agree": 3, "disagree": 0}}, "r²SCAN against r²SCAN+rVV10": {"on_each_member's_sign": {"agree": 3, "disagree": 0}, "on_each_pair's_order": {"agree": 3, "disagree": 0}, "mean_difference": -1.73, "mean_absolute_difference_as_percent_of_the_mean_size": 3.3, "mean_absolute_difference_in_changes_between_members_as_percent_of_their_mean_size": 3.1}, "PBEsol against r²SCAN+rVV10": {"on_each_member's_sign": {"agree": 3, "disagree": 0}, "on_each_pair's_order": {"agree": 3, "disagree": 0}, "mean_difference": 0.367, "mean_absolute_difference_as_percent_of_the_mean_size": 0.7, "mean_absolute_difference_in_changes_between_members_as_percent_of_their_mean_size": 6.3}, "LDA against r²SCAN+rVV10": {"on_each_member's_sign": {"agree": 3, "disagree": 0}, "on_each_pair's_order": {"agree": 3, "disagree": 0}, "mean_difference": 2.7, "mean_absolute_difference_as_percent_of_the_mean_size": 5.1, "mean_absolute_difference_in_changes_between_members_as_percent_of_their_mean_size": 15.6}}}, {"quantity": "the polarisation that reverses across the cation planes, in μC/cm²", "methods_and_checks": ["DFT, from structures that the learned potential PET-MAD proposed. Each semilocal functional has its own relaxations, and any other method is a single point on those of r²SCAN+rVV10. The nearest checks against measurements follow, for r²SCAN+rVV10. The polarisation by the tetragonal route, against spontaneous ones inferred from Y-doped HfO2 films: 12% off on 3 values (mark 20%). This met our marks. That polarisation, against √3 times the remanent one of (111) HfO2 films with Ce, Y or Zr: 2.1 times as large on 5 values (mark 20%); the changes are 46% off; 2 of 2 go the right way. This missed our marks. A remanent value counts only the part of a film that is polar and switches."], "members": [{"member": "n = 0 (Hf32O64)", "r²SCAN+rVV10": 68.2, "r²SCAN": 69.3, "PBEsol": 67.7, "LDA": 67.4}, {"member": "n = 1 (Hf32O62NH)", "r²SCAN+rVV10": 67.5, "r²SCAN": 68.6, "PBEsol": 67.2, "LDA": 67.0}, {"member": "n = 2 (Hf32O60N2H2)", "r²SCAN+rVV10": 66.5, "r²SCAN": 67.6, "PBEsol": 66.2, "LDA": 66.1}], "agreement": {"margin": 0.3, "all methods": {"on_each_member's_sign": {"agree": 3, "disagree": 0}, "on_each_pair's_order": {"agree": 3, "disagree": 0}}, "r²SCAN against r²SCAN+rVV10": {"on_each_member's_sign": {"agree": 3, "disagree": 0}, "on_each_pair's_order": {"agree": 3, "disagree": 0}, "mean_difference": 1.1, "mean_absolute_difference_as_percent_of_the_mean_size": 1.6, "mean_absolute_difference_in_changes_between_members_as_percent_of_their_mean_size": 0.0}, "PBEsol against r²SCAN+rVV10": {"on_each_member's_sign": {"agree": 3, "disagree": 0}, "on_each_pair's_order": {"agree": 3, "disagree": 0}, "mean_difference": -0.367, "mean_absolute_difference_as_percent_of_the_mean_size": 0.5, "mean_absolute_difference_in_changes_between_members_as_percent_of_their_mean_size": 11.8}, "LDA against r²SCAN+rVV10": {"on_each_member's_sign": {"agree": 3, "disagree": 0}, "on_each_pair's_order": {"agree": 3, "disagree": 0}, "mean_difference": -0.567, "mean_absolute_difference_as_percent_of_the_mean_size": 0.8, "mean_absolute_difference_in_changes_between_members_as_percent_of_their_mean_size": 23.5}}}]}